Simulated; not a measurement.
{"series": "Sharp joins of Cu and W", "what_changes": "their faces or their orientation, and with those the strains of the match", "about": "These values are gathered from the members' own records, and the series may have further members that aren't given here. A pair of members is compared in the methods that have both. The methods disagree on it if two put it in opposite orders, each by more than any stated margin, and it's otherwise too close to tell if one is within that margin. Signs are counted likewise. A percentage is null where the mean size is within the margin. Agreement between methods doesn't show that they're right.", "quantities": [{"quantity": "the specific resistance at 300 K, in fΩ m²", "methods_and_checks": ["Landauer transmission at zero bias between perfect leads, by plane-wave DFT, with every method on one structure. The value is 1/G − (1/G₁ + 1/G₂)/2, where G₁ and G₂ are the ballistic conductances of the two leads alone. This method missed its lab check. On sharp joins of 27 pairs of elemental metals, the main method differed from the resistances measured in cold, mostly sputtered multilayers by a factor of 1.8 on average, with 16 too high, and several off by over threefold. A magnet counted by a quarter of the sum of its two spins' resistances. Without the 4 pairs that mix most in those samples the mean factor was 1.6. Where two pairs' measurements differ by over 75%, it ordered them rightly 83% of the time. Through a layer of h-BN it was many orders of magnitude under the one measurement, whose transferred sheet may not have been in clean contact. We found no usable measurement for a conducting liner, a residue or a compound's join."], "members": [{"member": "Cu(001) | W(001)", "note": "8:5 cells of Cu:W, with their closest rows 18° apart and strains of up to 0.5%. Other forms, in r²SCAN: 1.48 (0.01 J/m² higher).", "r²SCAN": 1.3, "PBEsol": 1.2, "LAK": 1.52, "PBEsol+SOC": 1.37}, {"member": "Cu(111) | W(110)", "note": "9:7 cells of Cu:W, with their closest rows 7° apart and strains of up to 1.3%.", "r²SCAN": 3.02, "PBEsol": 2.52, "LAK": 4.1, "PBEsol+SOC": 2.96}, {"member": "Cu(111) | W(110), in a second orientation", "note": "10:8 cells of Cu:W, with their closest rows 6° apart and strains of up to 1.2%. Other forms, in r²SCAN: 2.88 (0.02 J/m² higher).", "r²SCAN": 2.85, "PBEsol": 2.44, "LAK": 3.79, "PBEsol+SOC": 2.76}], "agreement": {"margin": 0.02, "all methods": {"on_each_member's_sign": {"agree": 3, "disagree": 0}, "on_each_pair's_order": {"agree": 3, "disagree": 0}}, "PBEsol against r²SCAN": {"on_each_member's_sign": {"agree": 3, "disagree": 0}, "on_each_pair's_order": {"agree": 3, "disagree": 0}, "mean_difference": -0.337, "mean_absolute_difference_as_percent_of_the_mean_size": 14.1, "mean_absolute_difference_in_changes_between_members_as_percent_of_their_mean_size": 23.3}, "LAK against r²SCAN": {"on_each_member's_sign": {"agree": 3, "disagree": 0}, "on_each_pair's_order": {"agree": 3, "disagree": 0}, "mean_difference": 0.747, "mean_absolute_difference_as_percent_of_the_mean_size": 31.2, "mean_absolute_difference_in_changes_between_members_as_percent_of_their_mean_size": 50.0}, "PBEsol+SOC against r²SCAN": {"on_each_member's_sign": {"agree": 3, "disagree": 0}, "on_each_pair's_order": {"agree": 3, "disagree": 0}, "mean_difference": -0.0267, "mean_absolute_difference_as_percent_of_the_mean_size": 3.1, "mean_absolute_difference_in_changes_between_members_as_percent_of_their_mean_size": 9.3}}}, {"quantity": "the work of adhesion (the least, where several interfaces were parted), in J/m²", "methods_and_checks": ["Plane-wave DFT, at 0 K, with the other methods as single points. Works of adhesion missed our lab check, on 12 similar pairs, nearly all with Cu. Clean cells at 0 K differed from the measurements, most of which were made hot, by 99% of their size on average (10 too high)."], "members": [{"member": "Cu(001) | W(001)", "note": "8:5 cells of Cu:W, with their closest rows 18° apart and strains of up to 0.5%.", "r²SCAN": 3.66, "PBEsol": 3.82, "RPBE": 2.88}, {"member": "Cu(111) | W(110)", "note": "9:7 cells of Cu:W, with their closest rows 7° apart and strains of up to 1.3%.", "r²SCAN": 3.84, "PBEsol": 4.06, "RPBE": 3.1}, {"member": "Cu(111) | W(110), in a second orientation", "note": "10:8 cells of Cu:W, with their closest rows 6° apart and strains of up to 1.2%.", "r²SCAN": 3.81, "PBEsol": 4.05, "RPBE": 3.07}], "agreement": {"margin": 0.05, "all methods": {"on_each_member's_sign": {"agree": 3, "disagree": 0}, "on_each_pair's_order": {"agree": 2, "disagree": 0, "too_close_to_tell": 1}}, "PBEsol against r²SCAN": {"on_each_member's_sign": {"agree": 3, "disagree": 0}, "on_each_pair's_order": {"agree": 2, "disagree": 0, "too_close_to_tell": 1}, "mean_difference": 0.207, "mean_absolute_difference_as_percent_of_the_mean_size": 5.5, "mean_absolute_difference_in_changes_between_members_as_percent_of_their_mean_size": 44.4}, "RPBE against r²SCAN": {"on_each_member's_sign": {"agree": 3, "disagree": 0}, "on_each_pair's_order": {"agree": 2, "disagree": 0, "too_close_to_tell": 1}, "mean_difference": -0.753, "mean_absolute_difference_as_percent_of_the_mean_size": 20.0, "mean_absolute_difference_in_changes_between_members_as_percent_of_their_mean_size": 22.2}}}]}